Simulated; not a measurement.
{"formula": "RbMg2Zn2P3", "space_group": "R-3m", "property": "relaxed structure and formation energy", "method": {"name": "r²SCAN", "program": "dft", "known_error": "On compounds other than oxides and halides in our tests, it missed measured formation enthalpies by 0.06 eV per atom and volumes by 1.6% on average. Its competing phases and elements may have used any of our builds. Put on one zero, their energies agreed within 0.13 meV per atom in nine of ten, but about one magnetic run in fifty ended in another state."}, "notes": ["A learned potential took the relaxation's first steps, and DFT finished it. No distortion of lower symmetry was looked for, except any that an order of spins or orbitals brings, so the crystal may be unstable against one.", "The hull is built from a list of measured and predicted phases of these elements, in the same method. Most of those were relaxed by a learned potential and then loosely by DFT, which in a few left the potential's cell as it was.", "A label such as P1 counts that element's sites, in the structure's order.", "Our list of phases has no other structure of this formula, so none was compared."], "caution": "Some of these results are doubtful; see the notes after them.", "values": {"formation_energy_eV_per_atom": -0.562, "energy_above_hull_meV_per_atom": 55, "cohesive_energy_eV_per_atom": 2.72, "band_gap_eV": 0.56, "gap_is_direct": true, "least_direct_gap_eV": 0.56, "density_g_per_cm3": 3.31, "volume_Å3_per_atom": 22.42, "magnetic_order": "none", "dimensions_of_bonding": 3, "is_polar": false, "nearest_neighbours_Å": {"Zn–P": 2.32, "Mg–P": 2.51, "Rb–P": 3.47}, "neighbours": {"Rb": "6 P at 3.47 Å [RbP₆ octahedron, angles 75 to 105°]", "Mg": "4 P (3 at 2.51 and 1 at 2.75 Å) and 3 Zn at 3.01 Å [MgP₄ tetrahedron, angles 103 to 115°]", "Zn": "4 P (1 at 2.32 and 3 at 2.64 Å) and 3 Mg at 3.01 Å [ZnP₄ tetrahedron, uneven bonds]", "P1": "6 Zn at 2.64 Å and 2 Mg at 2.75 Å", "P2": "1 Zn at 2.32 Å, 3 Mg at 2.51 Å and 3 Rb at 3.47 Å"}, "shortest_distances_of_other_pairs_Å": {"Zn–Zn": 3.15, "Rb–Mg": 3.9}, "lowest_mixture_of_other_formulas": [{"formula": "Mg3P2", "space_group": "Ia-3", "share_of_atoms": 0.417, "formation_energy_eV_per_atom": -0.824, "structure_is_from": "the Materials Project"}, {"formula": "RbZn4P3", "space_group": "P4/mmm", "share_of_atoms": 0.333, "formation_energy_eV_per_atom": -0.408, "structure_is_from": "the Materials Project"}, {"formula": "RbZnP", "space_group": "P6_3/mmc", "share_of_atoms": 0.25, "formation_energy_eV_per_atom": -0.553, "structure_is_by_analogy": true}], "energy_above_that_mixture_meV_per_atom": 55}, "structure": {"cell": {"a": 4.232, "c": 34.686}, "sites": [["Rb", "3a", 0, 0, 0], ["Mg", "6c", 0, 0, 0.4208], ["Zn", "6c", 0, 0, 0.1954], ["P", "3b", 0, 0, 0.5], ["P", "6c", 0, 0, 0.2624]], "relaxed_in": "r²SCAN", "before_relaxation": {"source": "a calculated one, made by putting other elements into a structure from the Materials Project or the Crystallography Open Database and relaxing it with the learned potential PET-OMat", "space_group": "R-3m", "cell": {"a": 4.268, "c": 34.947}, "sites": [["Rb", "3a", 0, 0, 0], ["Mg", "6c", 0, 0, 0.4211], ["Zn", "6c", 0, 0, 0.1949], ["P", "3b", 0, 0, 0.5], ["P", "6c", 0, 0, 0.2622]]}}, "notes_on_the_results": {"notes": ["With a gap as narrow as this crystal's, r²SCAN can put the wrong valley lowest, as it does in Ge.", "Through its 4 P, Mg shares edges with 3 Zn, and corners with 7 Mg (Mg–P–Mg 115 to 180°) and 3 Zn. Through its 4 P, Zn shares edges with 3 Mg and 3 Zn, and corners with 3 Mg and 9 Zn (Zn–P–Zn 107 to 180°). That count leaves out Rb.", "The formation energy is relative to bcc Rb, hcp Mg, hcp Zn and black P (measured enthalpies usually start from red P or else from white P, which lies higher).", "No moments survive from a start with parallel spins.", "The band gap is direct, at Γ.", "At its size, the gap in r²SCAN is typically 20 to 40% too narrow, by our tests, and can be under half the real one."]}, "run_times": {"relaxation_and_ground_state": ["The learned potential PET-MAD, first guess at the structure, which DFT may not use (8 atoms): 11 s on 4 vCPUs (Intel Xeon).", "r²SCAN single point, 3 runs (8 atoms): from 9 s (64 k-points, spin-polarised) to 14 s (338 k-points) on 4 vCPUs (Intel Xeon), summing to 35 s.", "r²SCAN relaxation (8 atoms, 98 k-points, 5 steps): 13 s on 4 vCPUs (Intel Xeon).", "r²SCAN single point with band energies, 2 runs (8 atoms, 128 k-points): 9 s (bands at 3 k-points) and 17 s (bands at 88 k-points) on 4 vCPUs (Intel Xeon).", "Together these used 5.7 vCPU-minutes."]}}